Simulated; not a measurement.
{"formula": "BaLa2In2O7", "space_group": "P4_2/mnm", "property": "surface energy and band edges", "of": {"face": "(1 0 0)", "terminations": ["half a plane of O, with 2 O at 1.11 Å beneath it as cut", "half a plane of O, with 2 O at 1.11 Å beneath it as cut"]}, "method": {"name": "r²SCAN on a slab, with HSE06 for the band edges that are marked so", "program": "dft", "known_error": "In our tests on ten faces, ionisation energies were on average 0.4 eV off in HSE06 and 0.8 in r²SCAN, and up to 1.1 and 1.7 too low (MgO), and seven faces' affinities 0.3 and 0.4 eV off on average, and up to 0.9 and 1.2; the surface energy is untested."}, "notes": ["The band edges are the crystal's own, and leave out the face's states in the gap, which either side may hold.", "The cut leaves half of one plane on each side, and a face that ends in a whole plane can have very different values.", "The slab's two sides end in the same planes, but their atoms may lie differently, so its energy and stress are their means, and any pair of numbers has one for each.", "The slab is bare and stoichiometric. A learned potential (PET-OMat) chose its cut and starting positions, from which r²SCAN relaxed it, with its middle held. A reconstruction may have been missed.", "The remaining notes are on the crystal's structure and ground state.", "The gap in r²SCAN is typically 20 to 30% too narrow, by our tests."], "values": {"mean_surface_energy_J_per_m2": 1.14, "ionisation_energy_eV": [6.03, 6.03], "electron_affinity_eV": [2.77, 2.77], "ionisation_energy_hse06_eV": [6.63, 6.62], "electron_affinity_hse06_eV": [2.54, 2.54], "empty_surface_states_below_conduction_bottom_eV": 0.57, "mean_tensile_surface_stress_averaged_over_directions_N_per_m": 0.4, "outer_atoms_move_out_from_slab_middle_A": [{"O": -0.43}, {"O": -0.4}]}, "structure": {"cell": {"a": 5.942, "c": 20.798}, "sites": [["Ba", "4f", 0.2421, 0.2421, 0], ["La", "8j", 0.2257, 0.2257, 0.1846], ["In", "8j", 0.2424, 0.2424, 0.3989], ["O", "4e", 0, 0, 0.0914], ["O", "4e", 0, 0, 0.3679], ["O", "4g", 0.2969, 0.7031, 0], ["O", "8h", 0, 0.5, 0.1131], ["O", "8j", 0.3136, 0.3136, 0.29]], "relaxed_in": "r²SCAN", "starting_structure": "a measured one from the Crystallography Open Database", "slab": {"atoms": 144, "thickness_A": 17.8, "surface_cell": {"a": 5.94, "b": 20.8, "gamma": 90.0}}}, "ground_state": {"method": "r²SCAN", "program": "dft", "energy_above_hull_meV_per_atom": 0, "magnetic_order": "none"}, "notes_on_the_results": {"notes": ["The cut breaks 9.7 La–O (2.52 to 2.71 Å), 8.1 Ba–O (2.76 to 3.22 Å) and 6.5 In–O (2.12 to 2.17 Å) bonds per nm², for the two new faces together."]}, "run_times": {"this_property": ["The learned potential PET-OMat, first guess at the structure, which DFT may not use (48 atoms): 10 s on 4 vCPUs (Intel Xeon).", "The learned potential PET-OMat, screening and relaxations of candidate slabs, 4 runs: from 3.2 min (at most 128 atoms, 1 face) to 11 min (at most 200 atoms, 9 faces) on 16 vCPUs, summing to 23 min.", "r²SCAN single point, 13 runs: from 35 s (96 atoms, 3 k-points, cell with vacuum) to 8.0 min (144 atoms, 30 k-points, cell with vacuum) on 16 vCPUs (AMD EPYC), summing to 28 min.", "r²SCAN single point, 6 runs: from 33 s (48 atoms, 20 k-points) to 2.3 min (96 atoms, 4 k-points, cell with vacuum) on 4 vCPUs, summing to 5.9 min.", "r²SCAN relaxation in a fixed cell (48 atoms, 9 k-points, cell with vacuum, 5 steps): 2.6 min on 4 vCPUs (AMD EPYC 7R32).", "r²SCAN relaxation in a fixed cell, 5 runs (cell with vacuum): from 55 s (96 atoms, 3 k-points, 7 steps) to 2.1 min (144 atoms, 3 k-points, 7 steps) on 16 vCPUs (AMD EPYC), summing to 7.2 min.", "r²SCAN single point with band energies, 3 runs (cell with vacuum): from 2.2 min (96 atoms, 16 k-points, bands at 24 k-points) to 4.5 min (144 atoms, 4 k-points, bands at 14 k-points) on 16 vCPUs (AMD EPYC), summing to 11 min.", "r²SCAN single point with band energies (48 atoms, 16 k-points, bands at 1 k-point): 19 s on 4 vCPUs (Intel Xeon).", "HSE06 single point with band energies (48 atoms, 16 k-points, bands at 1 k-point): 33 s on 32 vCPUs (AMD EPYC).", "HSE06 single point, 3 runs (cell with vacuum): from 79 s (48 atoms, 9 k-points) to 5.0 min (96 atoms, 3 k-points) on 16 vCPUs (AMD EPYC), summing to 11 min.", "Together these used 22 vCPU-hours.", "These runs were for 5 cuts of its faces together."]}}